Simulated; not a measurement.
{"step": "Ir(hfac)* → Ir* + hfac*", "abbreviations": {"hfac": "hexafluoroacetylacetonate, C5HO2F6"}, "face": "Ir(111)", "about": "Part of a network of reactions for the thermal atomic layer deposition of Ir on itself. The slab was cut from the crystal at rev-vdW-DF2's lattice (a = 3.859 Å), and is 11.1 Å thick, with its lowest 67% of atoms held. In rev-vdW-DF2's tests of this slab with Cl, CO and an adatom, a finer k-mesh than the energies' moved an energy of adsorption by up to 0.02 eV (1.0%), a wider cell (where the site was the same) by 0.05 eV (2.3%), and more held layers by 0.06 eV (2.9%), where the percentages are of those energies' mean size.", "method": "Plane-wave PAW DFT in our DFT code. rev-vdW-DF2 made the structures and vibrations, from starts that learned potentials proposed, and r²SCAN+rVV10, optB88-vdW and RPBE are single points on those structures. optB88-vdW is close kin to rev-vdW-DF2, so their agreement shows little, and RPBE has no dispersion, so it binds large fragments too weakly. A star marks what is adsorbed. Each fragment is alone in its cell on a clean face, where a film that grows is crowded and rough. Energies are electronic, with no zero-point energy unless they say so. The slab is Ir150, with its lowest 100 atoms held, in a cell of 1.61 nm² by 30 Å, with a dipole correction. Its k-mesh is 2×2 shifted for structures and 3×3 shifted for energies, which are extrapolated from a Gaussian smearing of 0.2 eV. Each energy had a search for lower electronic states. rev-vdW-DF2's also tested for a magnet, and the other methods have spin only where it found one. Wavenumbers are with the slab held still, so by the reduced mass the stretch of a bond to one of its atoms is too low, by up to about half where that atom is much the lighter. Reactants and products are each at their lowest found, and apart, from runs that aren't among those timed here. Atoms count as bonded within 1.22 times the sum of their covalent radii plus 0.1 Å, and hollows of different stacking aren't told apart.", "search": "The learned potential PET-MAD began 32 scans, and refined the lowest, which it also tried at 24 other places. Another learned potential climbed from 32 copies of the lowest tops. DFT tried 2 of the lowest paths, and a lower one may exist. Moves between sites and conformers are taken to be faster than the step. One calculator jumped between all these structures, which is the likely cause of any warning on its trajectory's energy.", "known_errors": ["Against 15 barriers of small molecules on Ru, Rh, Ir and NiAl, derived from measurements (three are those of functionals that match molecular beams, one of them RPBE), the mean absolute error was 0.41 eV (46% of the mean size) in rev-vdW-DF2, 0.50 (55%) in r²SCAN+rVV10, 0.35 (39%) in optB88-vdW and 0.16 (18%) in RPBE. On average rev-vdW-DF2 put the 7 from the gas 0.56 eV (77%) too low, the 5 splittings on the surface 0.29 eV (31%) too low and the 3 recombinations 0.28 eV (22%) too high. In rev-vdW-DF2, 29 differences between them of over 0.2 eV (0.87 on average) were 58% off, and 86% had the right sign. So rev-vdW-DF2 missed our pass mark (0.2 eV and 25%, with differences under 50% off and 85% right in sign). RPBE met it. Trends between faces are barely tested. No measured case had a halogen, a precursor or a large ligand, or was on Mo or a silicide.", "In all 26 whole reactions that were checked against tabulated enthalpies (of metal halides, carbonyls and RuO₄), all four methods put the way from the gaseous precursor to the film too far uphill, by a mean 1.6 to 1.9 eV a molecule (47% to 57% of the mean size). Their spread doesn't show this error, and how it's shared among the steps is unknown.", "A random 162 steps were searched again on PET-MAD alone, about three times as hard and from another seed. In rev-vdW-DF2 its top was over 0.1 eV lower (about 14% of a typical barrier) in 24, and that much higher in 11. Only 10 of the lower ones were converged saddles that lead to the products, and those were at most 0.5 eV lower.", "As a test of the program alone, VASP made r²SCAN+rVV10 single points on the same structures for 1099 steps of smaller fragments without spin. Its barriers differed from our DFT code's by a mean 0.004 eV (0.6% of their mean size), and by at most 0.03."], "outcome": "The top is a saddle that was converged on DFT's forces, with a negative curvature along its mode. DFT relaxations from its two sides gave the structures before and after it. Those could stop at 0.05 eV/Å, so either may be a shelf and no true minimum. It's the highest point of a path of several stages, not all of which DFT followed.", "top_above_the_reactants_eV": {"rev-vdW-DF2": 1.36, "r²SCAN+rVV10": 1.25, "optB88-vdW": 1.27, "RPBE": 2.05, "range": "0.80 eV, 54% of their mean size (0.11 eV without RPBE)"}, "reaction_energy_eV": {"rev-vdW-DF2": 0.46, "r²SCAN+rVV10": 0.17, "optB88-vdW": 0.54, "RPBE": 1.91, "range": "1.74 eV, 226% of their mean size (0.37 eV without RPBE)", "signs": "agree"}, "rates": {"about": "By transition-state theory, at kT/h over the highest in free energy of the top and the two sides, with no tunnelling, diffusion or count of equivalent paths. Where two fragments meet, a constant is per site, and is to be multiplied by both coverages. The adsorbate's atoms vibrate harmonically on a rigid slab, with imaginary modes and those under 50 cm⁻¹ raised to that, which understates the entropy of what is loosely bound.", "°C": [200, 300, 400], "forward": {"rev-vdW-DF2_zero_point_change_to_the_top_eV": -0.05, "rev-vdW-DF2_prefactor_over_the_top_at_300_°C_per_s": "8.9e+12", "log10_rate_constant_per_s": {"rev-vdW-DF2": [-1.1, 1.4, 3.2], "r²SCAN+rVV10": [0.2, 2.4, 4.0], "optB88-vdW": [-0.1, 2.3, 3.9], "RPBE": [-8.4, -4.7, -2.2], "range": [8.6, 7.1, 6.2], "range_without_RPBE": [1.3, 1.0, 0.8]}}, "backward": {"rev-vdW-DF2_zero_point_change_to_the_top_eV": 0.0, "rev-vdW-DF2_prefactor_over_the_top_at_300_°C_per_s": "2.4e+14", "log10_rate_constant_per_s": {"rev-vdW-DF2": [4.6, 6.4, 7.6], "r²SCAN+rVV10": [2.7, 4.8, 6.3], "optB88-vdW": [6.5, 7.9, 8.9], "RPBE": [12.8, 13.1, 13.1], "range": [10.1, 8.3, 6.8], "range_without_RPBE": [3.8, 3.1, 2.6]}}}, "in_rev-vdW-DF2": {"apart": {"Ir(hfac)*": "Ir to 3 Ir", "Ir*": "Ir to 3 Ir", "hfac*": "O to 1 Ir; C to 1 Ir (×3); O to 2 Ir"}, "along_the_path": {"before": {"eV_against_the_top_on_the_structures_mesh": -0.67, "parting_Ir1–O2_Å": 1.96, "bonded": "Ir to 3 Ir; O to 1 Ir"}, "top": {"eV_against_the_top_on_the_structures_mesh": 0.0, "parting_Ir1–O2_Å": 2.25, "bonded": "Ir to 3 Ir; O to 1 Ir"}, "after": {"eV_against_the_top_on_the_structures_mesh": -0.07, "parting_Ir1–O2_Å": 3.14, "bonded": "Ir to 3 Ir; O to 1 Ir (×2)"}}, "at_the_top": {"bonds_to_the_slab_Å": {"Ir1–Ir(s)": [2.43, 2.44, 2.51], "O7–Ir(s)": [2.14]}, "own_bonds_Å": {"Ir1–O2": 2.25, "O2–C3": 1.29, "C3–C4": 1.39, "C4–C6": 1.41, "C6–O7": 1.26, "C6–C8": 1.55, "C8–F9": 1.34, "C8–F10": 1.36, "C8–F11": 1.36, "C3–C12": 1.53, "C12–F13": 1.35, "C12–F14": 1.36, "C12–F15": 1.35}, "bader_charge_e": -0.56, "bader_charges_e": {"Ir1": 0.17, "O2": -1.09, "C3": 0.77, "C4": -0.01, "C6": 0.86, "O7": -1.09, "C8": 1.75, "F9": -0.64, "F10": -0.62, "F11": -0.62, "C12": 1.75, "F13": -0.63, "F14": -0.62, "F15": -0.62}, "work_function_eV": {"clean": 5.75, "with_it": 5.51}, "d_band_centre_of_the_bonded_atoms_when_clean_eV": -2.13, "largest_move_of_a_slab_atom_Å": 0.18, "wavenumbers_cm-1": "44i 18 23 29 31 42 47 66 83 101 103 132 162 185 225 231 247 280 310 329 413 430 483 500 547 561 620 682 707 727 778 821 909 1050 1065 1071 1118 1127 1144 1198 1246 1378 1489 1538 3125", "structure_Å": "Ir1 0.00 0.00 1.81; O2 -1.85 1.16 2.36; C3 -2.42 1.54 3.44; C4 -2.66 2.86 3.80; H5 -3.25 3.05 4.70; C6 -2.06 3.97 3.17; O7 -1.23 3.96 2.21; C8 -2.37 5.34 3.81; F9 -1.67 6.33 3.24; F10 -3.69 5.63 3.68; F11 -2.09 5.34 5.14; C12 -2.88 0.39 4.35; F13 -3.37 0.82 5.53; F14 -1.83 -0.43 4.61; F15 -3.83 -0.34 3.74; Ir(s) -1.33 -0.97 0.02; Ir(s) 1.63 -0.91 0.13; Ir(s) 0.22 1.64 0.01; Ir(s) -1.22 3.89 0.07"}}, "notes": ["Whatever has over nine atoms other than H is in a wider cell than the rest. Each energy is taken against its own cell's clean slab."], "run_times": ["a search for a fragment's poses with the learned potential PET-MAD (165 atoms): 1,698 s on 16 vCPUs (AMD EPYC).", "a search for a step's saddles with the learned potential PET-MAD (165 atoms): 4,949 s on 16 vCPUs (AMD EPYC).", "rev-vdW-DF2 search for a saddle and its ends in our DFT code, with the learned potential PET-MAD choosing the steps, 2 runs (165 atoms): 2,247 to 2,437 s each on 16 vCPUs (AMD EPYC).", "rev-vdW-DF2 relaxation of a slab in our DFT code (150 atoms): 177 s on 16 vCPUs (AMD EPYC).", "a run of our DFT code that needed more memory, 2 runs (150 to 165 atoms): 247 to 260 s each on 16 vCPUs (AMD EPYC).", "rev-vdW-DF2 single point on a slab in our DFT code, with a search for lower electronic states, 2 runs (150 to 165 atoms): 962 to 1,806 s each on 32 vCPUs (AMD EPYC, Intel Xeon).", "r²SCAN+rVV10 single point on a slab in our DFT code, with a search for lower electronic states, 2 runs (150 to 165 atoms): 475 to 1,044 s each on 16 vCPUs (AMD EPYC, Intel Xeon).", "optB88-vdW single point on a slab in our DFT code, with a search for lower electronic states, 2 runs (150 to 165 atoms): 189 to 388 s each on 16 vCPUs (AMD EPYC, Intel Xeon).", "RPBE single point on a slab in our DFT code, with a search for lower electronic states, 2 runs (150 to 165 atoms): 123 to 207 s each on 16 vCPUs (AMD EPYC).", "rev-vdW-DF2 single point on a slab in our DFT code, with a search for lower electronic states (150 atoms): 111 s on 16 vCPUs (AMD EPYC).", "searches for saddles and their ends with a learned potential, and not DFT (165 atoms): 63 s on one shared H100.", "rev-vdW-DF2 force constants of an adsorbate by finite differences in our DFT code, 3 runs (165 atoms): 2,099 to 6,250 s each on 16 vCPUs (AMD EPYC, Intel Xeon)."]}